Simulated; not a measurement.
{"title": "H₂O(g) → OH* + H*, at two neighbouring rebonded atoms at a step's foot (bare Si and bare Si) on otherwise H-covered Si(001)-2×1 with rebonded SB steps", "sort": "dissociative adsorption", "process": "epitaxy on Si from the vapour, or its doping, pretreatment or contamination", "equation": "H₂O(g) → OH* + H*", "surface": "H-covered Si(001)-2×1 with rebonded SB steps: a strip of the top layer, three dimers long, that repeats every eight surface spacings. The steps cross its dimer rows, and the lower terrace's first atoms are bonded to their edges. Each dangling bond bears H, except at the reacting site. The site is two neighbouring rebonded atoms at a step's foot (Si and Si), which are bare. What it costs to uncover a site isn't counted. In the equation, * marks a group on the surface.", "molecules": ["water"], "series": [{"series": "dissociative adsorption, as the face changes (reaction: H₂O(g) → OH* + H*; crystal: Si; cover of the other sites: H)", "what_changes": "the face", "here": "(001)-2×1 with rebonded SB steps, at two neighbouring rebonded atoms at a step's foot (bare Si and bare Si)"}, {"series": "dissociative adsorption, as the reaction changes (crystal: Si; face: (001)-2×1 with rebonded SB steps; cover of the other sites: H; at two neighbouring rebonded atoms at a step's foot (bare Si and bare Si))", "what_changes": "the reaction", "here": "H₂O(g) → OH* + H*"}, {"series": "dissociative adsorption, as the cover of the other sites changes (reaction: H₂O(g) → OH* + H*; crystal: Si; face: (001)-2×1 with rebonded SB steps; at two neighbouring rebonded atoms at a step's foot (bare Si and bare Si))", "what_changes": "the cover of the other sites", "here": "H"}, {"series": "dissociative adsorption, as the site changes (reaction: H₂O(g) → OH* + H*; crystal: Si; face: (001)-2×1 with rebonded SB steps; cover of the other sites: H)", "what_changes": "the site", "here": "at two neighbouring rebonded atoms at a step's foot (bare Si and bare Si)"}], "method": {"slab": "The slab has 7 atomic layers, and was built at the bulk's r²SCAN+rVV10 lattice constants. Its lowest two layers are held, as is the underside's ending of H. The top's reconstruction and cover were chosen, and weren't tested against others. For this record DFT relaxed all but the 128 held atoms of the slab's 294 (Si₂₀₄H₉₀), in a periodic cell of 15.37 by 30.75 Å at 90° (4.73 nm²) that is 25 Å high.", "dft": "Plane-wave PAW DFT in our DFT code, with a cutoff of 540 eV (around which the plane waves fade out), the single k-point (0.25, 0.25), Gaussian smearing of 0.02 eV and a dipole correction. Each gas is one molecule in a box, at the same cutoff. Structures were converged on r²SCAN+rVV10's own forces, to 0.03 eV/Å unless a doubt says otherwise, by our optimiser, in which a learned potential only chooses the next point. Each energy is then a single point with a search for lower electronic states, magnetic ones included. The values in HSE06-D3(BJ), rev-vdW-DF2, RPBE and ωB97M-V are such single points on r²SCAN+rVV10's structures, and not those methods' own minima or saddles. RPBE has no dispersion term, so can put a state that dispersion binds, as it does a large adsorbed molecule, far too high.", "search": "Paths were searched with the potential PET-MAD (PET-MAD-S 1.6, learned from r²SCAN without spin), with D3(BJ) added. From 2 choices of reacting atoms it relaxed 289 poses with the bonds half made, tried to climb from 7 of them to saddles, and drove the bonds from 30 other starts, and found 30 paths, repeats included. 3 of the lowest paths were then tried in DFT. A path, or another reaction altogether, may exist.", "zero_point_terms": "They are harmonic, from the vibrations of 10 atoms at and around the reacting bonds, with all the others held. Each is for r²SCAN+rVV10's own states, and needn't suit a method whose value is between others."}, "known_errors": ["This sort of step missed our check against measurements. Against 3 measured activation energies of hydrides' and HCl's sticking on Si(001) and Ge(001), with zero-point terms added and the lowest of our mechanisms for each, r²SCAN+rVV10 was off by 0.33 eV on average (98% of their mean size), and too low in each. On the same structures the error was 0.26 eV (77%) in HSE06-D3(BJ), 0.21 eV (62%) in rev-vdW-DF2, 0.19 eV (57%) in RPBE. An apparent activation energy of sticking is only a rough measure of the saddle's energy from the gas.", "In 94 random steps of this kind, a second search with two to four times the tries found a path more than 0.1 eV lower, or one with no barrier, in 6, where barriers averaged 1.0 eV. Six slower ones hadn't ended, and neither search can find a mechanism that wasn't among its routes.", "On our structures, mostly of non-metals, VASP's single points repeated 133 of r²SCAN+rVV10's barriers to 0.008 eV on average (1% of their mean size), and 159 reaction energies to 0.012 eV (1%). A finer k-mesh moved such values by under 0.01 eV on average (under 1%), and by 0.17 eV at most.", "Energies are electronic ones, extrapolated to no smearing, with no zero-point, thermal or entropy terms and no spin–orbit coupling. They hold for this slab and coverage, and the slab's size wasn't varied for this case."], "reacting_bonds": {"where_the_product's_search_began": "OH goes to a surface Si atom and H to the other", "bonds_to_form": ["O295–Si24", "H296–Si23"], "bonds_to_break": ["O295–H296"]}, "outcome": "No path for this step was found, so the barrier is unknown. One search ended thus: “The path has a hump, at which no saddle was found.” The product is the lowest that a separate search with the potential found, relaxed by DFT.", "values": [{"quantity": "barrier", "definition": "No path was found.", "eV": null}, {"quantity": "adsorption energy", "definition": "The energy of the adsorbed complex less that of the reactants apart. It's negative where the gas binds. In that state Si24–O295 formed already, though none of the step's bonds has parted. Only places near the reacting sites were searched.", "eV": {"r²SCAN+rVV10": -0.7, "HSE06-D3(BJ)": -0.69, "rev-vdW-DF2": -0.81, "RPBE": -0.43}, "agreement": "The slab's 3 methods with dispersion agree on the sign, and span 0.12 eV, or 17% of r²SCAN+rVV10's value. RPBE, without dispersion, has the same sign as r²SCAN+rVV10.", "zero_point_term_to_add_eV": {"r²SCAN+rVV10": 0.07}}, {"quantity": "reaction energy", "definition": "The energy of the surface after the step less that of the reactants apart. It's negative where the step releases energy.", "eV": {"r²SCAN+rVV10": -2.95, "HSE06-D3(BJ)": -2.83, "rev-vdW-DF2": -2.86, "RPBE": -2.52, "ωB97M-V": -3.28}, "agreement": "The slab's 4 methods with dispersion agree on the sign, and span 0.45 eV, or 15% of r²SCAN+rVV10's value. RPBE, without dispersion, has the same sign as r²SCAN+rVV10.", "zero_point_term_to_add_eV": {"r²SCAN+rVV10": 0.01}}], "states": {"about": "All of these are r²SCAN+rVV10's, unless a key names another method. An atom's number is its place in the cell, and a bonded neighbour is any atom within about 1.3 times the sum of the covalent radii, which at a saddle can be a mere contact. Energies count from the surface before the step, with any arriving gas far away. Stiff vibrations are the harmonic ones above 1300 cm⁻¹, of the atoms around the reacting bonds alone. Bader's charges are left out where their basins were doubtful, and on a slab with covalent bonds between like atoms, where their signs can mislead. Löwdin's are on another scale, and are too positive by the electrons that their orbitals miss, as their mean shows. Atoms' moments are Hirshfeld's. A slab's gap and edges are those of the whole thin slab at its k-points, surface states and underside included, so they aren't the material's own. Those points omit Γ, so they can overstate even the slab's gap, and serve only to compare states. Where a molecule has no bound empty level, its LUMO is a state of its box. The dipole is the whole cell's, and is positive where its positive end is on top.", "in_order": [{"state": "the surface before the step", "is": "a minimum", "bonded_neighbours_Å": {"Si23": "Si55 2.37, Si54 2.38, Si27 2.50", "Si24": "Si55 2.37, Si56 2.38, Si28 2.50"}, "loewdin_charges_e": {"Si23": 0.04, "Si24": 0.04, "mean of all atoms": 0.04}, "moments_muB": {"cell": 0.0, "Si24": -0.59, "Si23": 0.59}, "gap_eV": {"r²SCAN+rVV10": 1.2, "HSE06-D3(BJ)": 1.56}, "band_edges_from_the_vacuum_eV": {"r²SCAN+rVV10": {"highest_filled": -5.09, "lowest_empty": -3.89}, "HSE06-D3(BJ)": {"highest_filled": -5.27, "lowest_empty": -3.71}}, "dipole_e_Å": 0.45}, {"state": "the arriving gas", "is": "a molecule of H₂O", "lengths_Å": {"O295–H296": 0.96}, "stiff_vibrations_per_cm": [1642, 3812, 3915], "bonded_neighbours_Å": {"O295": "H296 0.96, H297 0.96", "H296": "O295 0.96"}, "loewdin_charges_e": {"O295": -0.73, "H296": 0.43, "mean of all atoms": 0.04}, "homo_lumo_gap_eV": {"r²SCAN+rVV10": 7.22, "HSE06-D3(BJ)": 7.97}}, {"state": "the adsorbed complex", "is": "a minimum off the path, the lowest that was found with the gas whole, which may lie at another site", "energy_eV": -0.7, "lengths_Å": {"O295–H296": 1.03, "O295–Si24": 1.91, "H296–Si24": 2.39}, "stiff_vibrations_per_cm": [1579, 2565, 3729], "bonded_neighbours_Å": {"Si24": "O295 1.91, Si55 2.37, Si56 2.40, Si28 2.49", "O295": "H297 0.97, H296 1.03, Si24 1.91", "H296": "O295 1.03"}, "loewdin_charges_e": {"Si24": 0.41, "O295": -0.57, "H296": 0.37, "mean of all atoms": 0.04}, "gap_eV": {"r²SCAN+rVV10": 1.12, "HSE06-D3(BJ)": 1.52}, "dipole_e_Å": 0.69}, {"state": "the surface after the step", "is": "a minimum", "energy_eV": -2.95, "lengths_Å": {"O295–Si24": 1.66, "H296–Si23": 1.5, "O295–H296": 3.87}, "stiff_vibrations_per_cm": [2139, 3841], "bonded_neighbours_Å": {"Si23": "H296 1.50, Si55 2.39, Si54 2.40, Si27 2.51", "Si24": "O295 1.66, Si56 2.39, Si55 2.39, Si28 2.53", "O295": "H297 0.96, Si24 1.66", "H296": "Si23 1.50"}, "loewdin_charges_e": {"Si23": 0.16, "Si24": 0.65, "O295": -0.74, "H296": -0.06, "mean of all atoms": 0.04}, "gap_eV": {"r²SCAN+rVV10": 1.41, "HSE06-D3(BJ)": 1.85}, "band_edges_from_the_vacuum_eV": {"r²SCAN+rVV10": {"highest_filled": -5.26, "lowest_empty": -3.85}, "HSE06-D3(BJ)": {"highest_filled": -5.49, "lowest_empty": -3.65}}, "dipole_e_Å": 0.54}]}, "structures": {"about": "Positions in Å of the reacting groups and the atoms that hold them, with the vacuum along +z. The slab is periodic in its plane, so two bonded atoms may be printed a cell apart. The minima and saddles are r²SCAN+rVV10's.", "the surface before the step": "Si23 7.70 10.65 13.69; Si24 11.52 10.65 13.70; Si27 7.75 13.15 13.56; Si28 11.47 13.15 13.56; Si54 5.76 9.87 12.55; Si55 9.61 9.83 12.54; Si56 13.46 9.87 12.55", "the surface after the step": "Si23 7.72 10.64 13.73; Si24 11.52 10.61 13.75; Si27 7.75 13.14 13.56; Si28 11.47 13.13 13.58; Si54 5.77 9.88 12.56; Si55 9.61 9.84 12.52; Si56 13.46 9.87 12.56; O295 11.60 10.01 15.29; H296 7.74 10.15 15.14; H297 10.86 10.20 15.88"}, "run_times": ["relaxations with the learned potential PET-MAD and D3(BJ) (294 atoms): 71 s on 8 vCPUs (AMD EPYC).", "r²SCAN+rVV10 relaxation in our DFT code, with the learned potential PET-MAD choosing the steps, 7 runs (294 to 297 atoms): 147 to 1,146 s each on 16 vCPUs (AMD EPYC, Intel Xeon).", "a run of our DFT code that needed more memory, 17 runs (294 to 297 atoms): 105 to 1,171 s each on 16 vCPUs (AMD EPYC, AMD EPYC 9755, Intel Xeon, Intel Xeon 6975P-C).", "r²SCAN+rVV10 single point in our DFT code, with a search for lower electronic states, 8 runs (294 to 297 atoms): 220 to 1,204 s each on 32 vCPUs (AMD EPYC, Intel Xeon).", "search for the step's paths with the learned potential PET-MAD and D3(BJ), 2 runs (297 atoms): 3,593 to 4,053 s each on 16 vCPUs (Intel Xeon).", "r²SCAN+rVV10 relaxation in our DFT code, with the learned potential PET-MAD choosing the steps (294 atoms): 718 s on 32 vCPUs (AMD EPYC).", "r²SCAN+rVV10 relaxation of a molecule in our DFT code, with the learned potential PET-MAD choosing the steps (3 atoms): 17 s on 8 vCPUs (AMD EPYC).", "r²SCAN+rVV10 single point of a molecule in our DFT code, with a search for lower electronic states (3 atoms): 13 s on 8 vCPUs (AMD EPYC).", "r²SCAN+rVV10 search for saddles and their ends in our DFT code, with the learned potential PET-MAD choosing the steps, 2 runs (297 atoms): 39,142 to 45,003 s each on 32 vCPUs (AMD EPYC).", "search for the lowest product with the learned potential PET-MAD and D3(BJ) (297 atoms): 1,119 s on 16 vCPUs (AMD EPYC).", "rev-vdW-DF2 single point of a molecule in our DFT code, with a search for lower electronic states (3 atoms): 9 s on 8 vCPUs (AMD EPYC).", "RPBE single point of a molecule in our DFT code, with a search for lower electronic states (3 atoms): 5 s on 8 vCPUs (AMD EPYC).", "HSE06-D3(BJ) single point of a molecule in our DFT code, with a search for lower electronic states (3 atoms): 10 s on 8 vCPUs (AMD EPYC).", "ωB97M-V single point of a molecule in our DFT code, with a search for lower electronic states (3 atoms): 30 s on 8 vCPUs (AMD EPYC).", "rev-vdW-DF2 single point in our DFT code, with a search for lower electronic states, 4 runs (294 to 297 atoms): 147 to 439 s each on 32 vCPUs (AMD EPYC, Intel Xeon).", "RPBE single point in our DFT code, with a search for lower electronic states, 4 runs (294 to 297 atoms): 197 to 561 s each on 16 vCPUs (AMD EPYC, Intel Xeon).", "HSE06-D3(BJ) single point in our DFT code, with a search for lower electronic states, 4 runs (294 to 297 atoms): 51 to 58 s each on one H100.", "ωB97M-V single point in our DFT code, with a search for lower electronic states, 2 runs (294 to 297 atoms): 252 to 315 s each on one H100.", "r²SCAN+rVV10 force constants by finite differences in our DFT code, 4 runs (294 to 297 atoms): 3,925 to 5,282 s each on 16 vCPUs (AMD EPYC, AMD EPYC 9755, Intel Xeon 6975P-C).", "r²SCAN+rVV10 force constants by finite differences in our DFT code (3 atoms): 33 s on 8 vCPUs (AMD EPYC)."]}